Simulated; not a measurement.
{"formula": "ScCrO3", "space_group": "Pnma", "property": "effective masses", "method": {"name": "r²SCAN+U without spin–orbit coupling or phonons, as the bare bands' conductivity masses, averaged over each edge's carriers at 300 K", "program": "The DFT code and BoltzTraP2 26.3.1"}, "notes": ["A carrier's mass is the harmonic mean over directions.", "The distance to the next band is the least at one k-point, among the states within 0.1 eV of the edge.", "The moments are held in their order, which a real crystal may have lost at 300 K. Another order, even of nearly the same energy, can halve or double a heavy mass.", "These masses can depend strongly on the U, and with the same U two codes differed by a quarter in one of our tests. Real carriers in such a crystal may hop as small polarons, which are left out.", "Coordinates of k are in the reciprocal axes of the conventional cell.", "The remaining notes are on the crystal's structure and ground state.", "In our tests on oxides, the gap in r²SCAN with a U missed measured ones by 0.5 eV on average, and was about as often too wide as too narrow.", "r²SCAN+U can choose the wrong magnetic order, or give one to a crystal that really has none."], "caution": "Some of these results are doubtful; see the notes after them.", "structure": {"cell": {"a": 5.359, "b": 7.403, "c": 5.025}, "sites": [["Sc", "4c", 0.0717, 0.25, 0.4749], ["Cr", "4a", 0, 0, 0], ["O", "4c", 0.4395, 0.25, 0.6387], ["O", "8d", 0.191, 0.57, 0.6846]], "relaxed_in": "r²SCAN+U (U = 1 eV on Cr)", "starting_structure": "a calculated one from the Materials Project"}, "values": {"electron_mass_mₑ": 1.8, "electron_masses_by_direction_mₑ": {"along b": 1.3, "along a": 2.0, "along c": 2.5}, "electron_density_of_states_mass_mₑ": 2.9, "effective_density_of_conduction_states_at_300_K_per_cm3": 1.2e+20, "conduction_bottom_at": "zone-boundary point k = (0.5, 0, 0.5)", "distance_to_the_next_conduction_band_of_its_spin_eV": 0.11, "hole_mass_mₑ": 5.2, "hole_masses_by_direction_mₑ": {"along b": 4.2, "along a": 5.1, "along c": 7.2}, "hole_density_of_states_mass_mₑ": 8.6, "effective_density_of_valence_states_at_300_K_per_cm3": 6.4e+20, "valence_top_at": "zone-boundary point k = (0, 0, 0.5)", "distance_to_the_next_valence_band_of_its_spin_eV": 0.0}, "ground_state": {"method": "r²SCAN+U", "program": "dft", "energy_above_hull_meV_per_atom": 23, "magnetic_order": "antiferromagnetic"}, "notes_on_the_results": {"notes": ["The valence band comes within 0.02 eV of its top at the zone-boundary point k = (0.5, 0, 0.5) too."], "on_the_method": {"known_error": "We have no test on magnets or on bands as narrow as its holes', whose masses depend strongly on the functional and the U, and whose real carriers often hop as small polarons."}}, "run_times": {"this_property": ["r²SCAN+U single point with band energies, 5 runs (20 atoms, 200 k-points, spin-polarised): from 34 s (bands at 84 k-points) to 60 s (bands at 320 k-points) on 16 vCPUs (AMD EPYC), summing to 4.0 min.", "BoltzTraP2, band interpolation and Boltzmann transport (20 atoms, 18 bands, 608 irreducible k-points): 14 s on 4 vCPUs (AMD EPYC).", "Together these used 66 vCPU-minutes."]}}